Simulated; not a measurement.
{"formula": "Ba3CaSn3", "space_group": "Cmcm", "property": "electric field gradients and quadrupole couplings", "method": {"name": "r²SCAN", "program": "dft", "known_error": "In our tests on 74 crystals, 83 quadrupole couplings of various elements lay typically 10% from the measured ones, and within 25% four times in five, though small ones can be far off."}, "notes": ["The gradients are for atoms at rest. Vzz is the tensor's principal value of largest size. A coupling is the size of eQVzz/h, for the isotope's tabulated quadrupole moment Q (Stone, IAEA, INDC(NDS)-0833, 2021). A site's number counts its element's sites in the structure's order.", "Spin–orbit coupling is left out, which can move the gradients at and beside Sn. In our tests it moved some heavy elements' by next to nothing, and Bi's in Bi₂Se₃ by over half."], "caution": "Some of these results are doubtful; see the notes after them.", "values": {"sites": {"Ba1": {"Vzz_1e21_V_per_m2": 2.83, "asymmetry": 0.57, "Vzz_axis": "along b (towards a neighbouring Sn)", "isotope": "137Ba", "quadrupole_coupling_size_MHz": 16.2, "highest_NQR_line_MHz": 8.5}, "Ba2": {"Vzz_1e21_V_per_m2": 3.38, "asymmetry": 0.86, "Vzz_axis": "along a", "isotope": "137Ba", "quadrupole_coupling_size_MHz": 19.3, "highest_NQR_line_MHz": 10.8}, "Ca": {"Vzz_1e21_V_per_m2": 6.62, "asymmetry": 0.04, "isotope": "43Ca", "quadrupole_coupling_size_MHz": 6.53, "highest_NQR_line_MHz": 1.4}, "Sn1": {"Vzz_1e21_V_per_m2": -23.3, "asymmetry": 0.52}, "Sn2": {"Vzz_1e21_V_per_m2": 19.7, "asymmetry": 0.15}}}, "structure": {"cell": {"a": 5.246, "b": 12.536, "c": 16.811}, "sites": [["Ba", "4c", 0, 0.0245, 0.25], ["Ba", "8f", 0, 0.293, 0.1103], ["Ca", "4a", 0, 0, 0], ["Sn", "4c", 0, 0.727, 0.25], ["Sn", "8f", 0, 0.4074, 0.5992]], "relaxed_in": "r²SCAN", "starting_structure": "a calculated one from the Alexandria database"}, "ground_state": {"method": "r²SCAN", "program": "dft", "energy_above_hull_meV_per_atom": 63, "magnetic_order": "none"}, "notes_on_the_results": {"notes": ["At Ca, Sn1 and Sn2, a coarser mesh of k-points may change the gradient by up to a quarter, or by 0.04 × 10²¹ V/m² where it is small.", "Where the asymmetry is near 1, Vzz's sign and axis say little."]}, "run_times": {"this_property": ["r²SCAN single point with electric field gradients, 2 runs (14 atoms): 17 s (160 k-points) and 33 s (384 k-points) on 16 vCPUs (AMD EPYC)."]}}